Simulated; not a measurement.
{"film": "Ir", "face": "Ir(100)", "precursor": "Ir(CH2CHCH2)(CO)3", "co_reactants": ["N2H4"], "about": "A calculated cycle of thermal atomic layer deposition (ALD), in growth on one face of the film itself, so it says nothing of nucleation on another material. Its values are calculated, and use a measurement only where they say so. The precursor and the process may never have been tried, and volatility wasn't calculated. * marks an adsorbed species, (g) a gas and (s) a solid. Formulas show which atoms are joined, and no multiple bonds.", "caveat": "In rev-vdW-DF2's tests of this slab with Cl, CO and an adatom, a finer k-mesh than the energies' moved an energy of adsorption by up to 0.009 eV (0.5%), a wider cell (where the site was the same) by 0.02 eV (0.9%), and more held layers by 0.06 eV (3.3%), where the percentages are of those energies' mean size. This face is as it was cut. A real clean Ir(100) takes on a denser, nearly hexagonal top layer, which many adsorbates undo, and which wasn't calculated.", "series": ["Thermal ALD on Ir(100) with N2H4, in which the metal's precursor changes", "Thermal ALD on Ir(100) from Ir(CH2CHCH2)(CO)3, in which the co-reactant changes", "Thermal ALD from Ir(CH2CHCH2)(CO)3 and N2H4, in which the film or its face changes"], "conditions": "Ir(CH2CHCH2)(CO)3 at 10 Pa for 2 s, then N2H4 at 100 Pa for 10 s, each followed by 5 s in vacuum.", "method": {"slab": "The slab was cut from the crystal at rev-vdW-DF2's lattice (a = 3.859 Å), and is 7.7 Å thick, with its lowest 60% of atoms held. In rev-vdW-DF2 its surface energy is 22% above that of the lowest face that was tried, (111).", "dft": "Plane-wave PAW DFT in our DFT code. Each adsorbed fragment and each step was calculated alone on a slab about 11 to 14 Å wide. Learned potentials proposed poses and paths, and rev-vdW-DF2 gave the structures and the adsorbates' harmonic vibrations. r²SCAN+rVV10, optB88-vdW and RPBE are single points on those. optB88-vdW is close kin to rev-vdW-DF2, so their agreement shows little. RPBE has no dispersion, and can leave a molecule unbound on those structures, which acts as a false barrier to its landing, so its kinetics means little for bulky precursors.", "network": "The steps were listed by rule: the loss of each ligand, the scissions of small fragments, chosen transfers of H and of ligands, and the ways to volatile products. A step outside that list may be faster. A metal complex or silane that any of our cycles doses is taken only in the pose in which it lands, even where a step makes it on the face. Some have a form that is lower by 0.2 to about 2 eV, so such a step can be far too slow. A larger ligand breaks down only by the one or two routes that a rough search with the learned potential PET-MAD found easiest, and takes H in one order. That choice matters: for one Ru precursor, adding other cycles' carbon fragments cut the growth 7 to 600 times, and the precursor's own deposition thousands of times.", "rates": "Harmonic transition-state theory, on the adsorbates' own modes less a saddle's lowest, with those under 50 cm⁻¹ raised to that, and ideal gases with their full entropy. There's no tunnelling, and equivalent paths count once. Diffusion and a molecule's landing in its adsorbed state are assumed to have no barrier. An atom joins or leaves a solid, with no barrier, as a bare adatom. On a flat face a lone one usually lies well above the solid, so the last ligand may leave more easily at a real step or island. A metal atom can also do so with one of the face's O, as at a kink, and in a further run with one halogen. Either can give etching, which may or may not be real. Where DFT's layers of a compound film's own elements, or of Al or Zn, gather into islands, atoms also pass straight between those and the solids, which can speed etching as well as growth, though a step's values are a lone adatom's. Other atoms first have to leave theirs.", "simulation": "Our own mean-field rate equations, with 15 sites a nm² and nothing fitted to measurements, ran from the clean face for up to 100 cycles. Residues can go on building up for thousands, so even a growth that isn't marked as still changing may later fall, or stop. By-products never return, one with a metal, Si or B but no C or H leaves no faster than its vapour pressure in that functional allows (where it isn't also a reactant, and the calculated solids and 100 Pa of O2 can make it up; RPBE's is often many powers of ten above the others', and can give false etching), and the face keeps its structure. In a cycle, residues stay on top and block the face, and a solid that their chemical potentials favour is only noted. The precursor was also run by itself, on the steps that all its cycles on this face share, and once more with its metal's carbides, nitrides, oxides and phosphides free to grow and one atomic layer of the film within reach. Any carbon of its own can also become graphite, with no barrier, in a third such run, and in no other. In those three its own O, and its N except on a nitride, are crowded as its other fragments are. No other solid has a surface of its own, so the model can miss the growth of an oxide that ends a real window. The cycles ended sooner only where they repeated exactly, or were very slow to integrate. Any others are marked as still changing if their deposit varied by over 5% plus 0.005 atoms a nm² in the last 30, unless they swing. A swing's mean can depend on the time steps. Bare foreign adatoms that are under 1e-20 a site name no solid, unless the face also holds islands of them, or bare carbon chains.", "crowding": "A fragment's binding weakens as in DFT's layers of it, or of one with the same two or more atoms other than H, and steeply beyond the densest, which a small cell can make too sharp for a large ligand. Any other, and NH3, is raised by the layer's spreading pressure times its van der Waals footprint, and if it's volatile by at most its binding. Any attraction in DFT's layers is left out, unless single atoms gather into islands. A gas with a calculated vapour pressure counts as volatile above 1e-4 Pa, a sharp switch that can itself start or stop the growth. Only this cycle's own layers lend their curves, so another cycle on this face may crowd the same fragment differently. A molecule that may lie on top of the layer takes almost no room, so one that evaporates slowly can pile up past a layer. A metal complex's saddle is raised as its reactants are, and any other by the mean of its two sides. There are no hydrogen bonds between unlike species, so NH3 and H2O are hindered too much. In 5678 of our rev-vdW-DF2 calculations of a fragment or a saddle in a layer of another, made after this rule was chosen, the mean rise was 0.52 eV, and 0.80 eV by this rule, whose mean error was 0.50 eV (77% of the rises' mean size). 40% of those layers were of O, CO, Cl or F, and 75% on pure metals. A full layer can jam, since a step's products need their whole size in it, which can give a false lack of growth. Growth can be very sensitive to those sizes: making one residue 7% smaller cut one cycle's a hundredfold, and giving fragments that differ only in H their own sizes, in place of one, moved some onsets by over 200 K, in several functionals alike. The model also assumes that H crowds only H, that bare metal atoms crowd only each other, that a co-reactant's own O, N, halogen, Si, B, Al or Zn species crowd only each other (but for O beside a halide or oxide precursor), and that all the rest crowd each other. In DFT's layers those groups do crowd each other. The assumption stands in for a real layer's defects and for reactions on top of it, so the groups' amounts can add up to more than a real face holds. One further run has a single group. Where a layer was calculated in two cells, and its lone fragment binds more strongly in the wider one than in the narrower, that gain is left out, as is any smaller repulsion."}, "checks_against_measurements": ["This model missed our pass mark against published processes (70% of each outcome right, and temperatures within 50 K, better than guessing their median and 75% in order). So did an earlier version, whose cases guided its changes. It ran at its own doses, on flat faces, and is fitted to no case, but wasn't built blind to any. Growth counted, self-limited or not, at any temperature that the paper tried, unless one foreign solid stayed favoured. The figures are rev-vdW-DF2's. Its new cases are too few for a pass. Of 6 processes that grew the metal, it grew it in 3, but all of those are just old cases with one more dose. In 6 that grew an oxide or a nitride, it grew no metal, but nothing else either. For 7 precursors, its temperatures of decomposition were a mean 219 K from the published ones (42% of the absolute temperature; +162 K with its sign), or 120 K (23%; +40 K) if their carbon can become graphite, against 85 K for guessing their median. Many of the published ones are only upper bounds, and one is disputed. On the old cases, which are no test of the changes, it grew the metal in 19 of the 24 that did (RPBE in 4, and rev-vdW-DF2 in 2 if every adsorbate crowds every other), and wrongly in 3 of the 11 that didn't. It was off by 78 K (16%; +58 K) in 18 lowest reported temperatures of growth, against 47 K for guessing, and by 267 K (50%; +255 K) in 8 of decomposition, or 126 K (24%; +37 K) with graphite, against 86 K. Temperatures outside 50 to 650 °C count as those ends, and without graphite 9 of the 15 precursors didn't decompose below 650 °C. Most of the processes that grew the metal burn the ligands of Ru, Rh or Ir, and none confirms the model's growth from a chloride, or of a silicide or an aluminide.", "The model also missed our pass mark on published processes for Co, Cu, Ni, Pt, W and four nitrides, with no silicide or aluminide among them. They were listed beforehand, but the model was then changed after runs on closely related cycles, and a few weren't calculated. In rev-vdW-DF2 it grew the metal in 13 of 15 that did (7 if every adsorbate crowds every other, and 4 in RPBE), though two of those were only a Cu precursor's own decomposition. The count stayed at 13 until more of nitrogen's steps were added, which made it 14, but that came after these results had been seen, so the gain is no test. It grew the metal in just 2 of 12 more that had been set aside as poorer tests. It grew a conducting nitride in 2 of 10 that did, and only from 450 °C. Of 28 that gave an oxide, another nitride or nothing, it wrongly grew the conductor in 11 (4 with that crowding), and nothing in 14. With O₂ or O₃ as the only co-reactant, all 12 processes of Co, Cu, Ni and W really gave oxides, but it gave the metal in 7. It was off by a mean 122 K (23% of the absolute temperature; +89 K with its sign) in 11 lowest reported temperatures of growth, most of all on the nitrides, against 79 K for guessing their median. In 11 temperatures of decomposition, many only bounds and none on Cu or Ni, it was off by 264 K (51%; +264 K), or 135 K (26%; +84 K) with graphite, against 66 K. Those figures count as 650 °C the 2 that didn't grow below that, and the 7 that didn't decompose (1 with graphite).", "Against the tabulated enthalpies of 26 whole reactions of 12 precursors (halides, carbonyls and RuO₄), for each molecule of precursor, the mean absolute error was 1.57 eV (47% of the mean size) in rev-vdW-DF2, 1.59 (47%) in r²SCAN+rVV10, 1.94 (57%) in optB88-vdW and 1.76 (52%) in RPBE. Every one was too far uphill in every method, so the methods' spread doesn't show this error. VASP repeated three of them in all but RPBE, and was a further 0.05 to 0.36 eV uphill (2% to 13% of the error). In rev-vdW-DF2, 93 differences between them of over 0.3 eV (5.1 on average) were 15% off, and 95% had the right sign. So rev-vdW-DF2 missed our pass mark (0.5 eV and 15%). For 3 that burn two precursors' ligands, the mean absolute error was 5.53 eV (8.9% of the mean size) in rev-vdW-DF2, 4.46 (7.1%) in r²SCAN+rVV10, 5.67 (9.1%) in optB88-vdW and 4.88 (7.8%) in RPBE. So rev-vdW-DF2 missed our pass mark (the same).", "Against 15 barriers of small molecules on Ru, Rh, Ir and NiAl, derived from measurements (three are those of functionals that match molecular beams, one of them RPBE), the mean absolute error was 0.41 eV (46% of the mean size) in rev-vdW-DF2, 0.50 (55%) in r²SCAN+rVV10, 0.35 (39%) in optB88-vdW and 0.16 (18%) in RPBE. On average rev-vdW-DF2 put the 7 from the gas 0.56 eV (77%) too low, the 5 splittings on the surface 0.29 eV (31%) too low and the 3 recombinations 0.28 eV (22%) too high. In rev-vdW-DF2, 29 differences between them of over 0.2 eV (0.87 on average) were 58% off, and 86% had the right sign. So rev-vdW-DF2 missed our pass mark (0.2 eV and 25%, with differences under 50% off and 85% right in sign). RPBE met it. Trends between faces are barely tested. No measured case had a halogen, a precursor or a large ligand, or was on Mo or a silicide.", "Against 9 binding energies of H, O and small molecules on Ru, Rh and Ir, derived from measurements, the mean absolute error was 0.33 eV (29% of the mean size) in rev-vdW-DF2, 0.49 (43%) in r²SCAN+rVV10, 0.33 (29%) in optB88-vdW and 0.29 (25%) in RPBE. In rev-vdW-DF2, all of them were too strong. RPBE's error is mostly that of NH₃ and two alkanes, which it binds too weakly or not at all. In rev-vdW-DF2, 7 differences between them of over 0.2 eV (0.61 on average) were 25% off, and 100% had the right sign. So rev-vdW-DF2 missed our pass mark (0.2 eV and 25%, with differences under 50% off and 85% right in sign). Trends between faces are barely tested. No measured case had a halogen, a precursor or a large ligand, or was on Mo or a compound."], "this_network": {"fragments": 60, "steps": {"with a saddle": 94, "with an estimated top": 2, "dropped, since a fragment of theirs falls apart by itself": 1, "left out for want of a value": 1}, "layers": 17, "left_out": ["C2H5* → CH3* + CH2*"]}, "how_steps_are_given": "Each functional's list is the reaction energy and the barrier (electronic, in eV), and log10 of the rate constant per second at 200, 300 and 400 °C. All are for the bare face, and count from reactants that lie apart, so crowding changes them. A rate is the constant times each reactant's coverage, and a landing's is for one site at its dose's pressure. The bonds and the prefactor are rev-vdW-DF2's, and the prefactor goes with the electronic barrier at 300 °C. The lists of fastest steps rank only scissions, chosen transfers and desorption, and not additions or most other reverse steps, which may be faster.", "cycle": {"simulation": "rev-vdW-DF2's at 200 °C", "outcome": "self-limited growth, with solid C favoured", "its last cycle's balance for each Ir atom, to two figures, without traces but with side reactions, which an endless supply of gas can make huge": "Ir(CH2CHCH2)(CO)3(g) + 79000 N2H4(g) → Ir(s) + 0.85 C2H4(g) + 0.31 C2H2(g) + 3 CO(g) + 160000 H2(g) + 79000 N2(g) + 0.68 CH4(g) + 14 NH3(g)", "doubt": "For its gases to leave at 200 °C, the model's crowding has to weaken their binding: C2H2's by at least 2.0 eV. On a real face they may stay, or react in another way.", "route": "One closed route along that cycle's net flows, for one unit of Ir. Others run beside it, so its net reaction needn't be the balance.", "net": {"reaction": "Ir(CH2CHCH2)(CO)3(g) + 3/4 N2H4(g) → Ir(s) + 3/2 C2H4(g) + 3 CO(g) + H2(g) + 3/4 N2(g)", "electronic energy, and free energy at 200, 300 and 400 °C with each gas at 1 bar, in eV": {"rev-vdW-DF2": [1.92, -1.55, -2.17, -2.78], "r²SCAN+rVV10": [2.2, -1.28, -1.9, -2.51], "optB88-vdW": [1.73, -1.74, -2.36, -2.97], "RPBE": [1.57, -1.9, -2.52, -3.14]}, "agreement": "The functionals agree on the sign at 300 °C, where they differ by up to 0.62 eV, or 28% of its mean size.", "by_other_methods": {"about": "Enthalpy at 298 K, partly from measurement. The gases and the solid's free atoms are in each method, in Gaussians, with rev-vdW-DF2's vibrations. The atoms condense by their elements' measured enthalpies of sublimation (CRC Handbook, 2000), and a compound forms from its elements in rev-vdW-DF2. It has no spin–orbit coupling, whose lowering of a heavy atom would put deposition further downhill. No rate or simulation uses it. Against the tabulated enthalpies of 12 reductions of gaseous halides and oxides by H₂, the mean absolute error was 0.46 eV (20% of the mean size) in ωB97M-V, 0.55 (23%) in ωB97M(2) and 0.35 (15%) in CCSD(T). So ωB97M-V missed our pass mark (0.5 eV and 15%). On the 26 reactions by which the slabs' methods were checked, the mean absolute error was 0.72 eV (21% of the mean size) in ωB97M-V, 0.85 (25%) in ωB97M(2) and 0.32 (9.4%) in CCSD(T). On the 3 that burn ligands, the mean absolute error was 1.68 eV (2.7% of the mean size) in ωB97M-V, 1.68 (2.7%) in ωB97M(2) and 0.32 (2.1%) in CCSD(T) (on the 1 that gave a value). No scored case had Rh or Ir.", "enthalpy_at_25_°C_eV": {"CCSD(T)": 0.62, "ωB97M-V": 0.57, "ωB97M(2)": 1.34}}}, "doses": [{"dose": "Ir(CH2CHCH2)(CO)3", "sum": "Ir(CH2CHCH2)(CO)3(g) → Ir(s) + CHCHCH* + 3 CO(g) + H2(g)", "steps": [{"step": "Ir(CH2CHCH2)(CO)3(g) → Ir(CH2CHCH2)(CO)3*", "rev-vdW-DF2": [-5.11, 0.0, 3.7, 3.6, 3.6], "r²SCAN+rVV10": [-5.78, 0.0, 3.7, 3.6, 3.6], "optB88-vdW": [-5.0, 0.0, 3.7, 3.6, 3.6], "RPBE": [-2.99, 0.0, 3.7, 3.6, 3.6]}, {"step": "Ir(CH2CHCH2)(CO)3* → Ir(CH2CHCH)(CO)3* + H*", "rev-vdW-DF2": [-0.47, 0.5, 9.5, 10.1, 10.5], "r²SCAN+rVV10": [-0.56, 0.44, 10.2, 10.7, 11.0], "optB88-vdW": [-0.38, 0.66, 7.9, 8.8, 9.4], "RPBE": [-0.38, 0.63, 8.1, 9.0, 9.6], "bonds_at_the_saddle": "C–H 1.45 Å", "log10_prefactor": 14.5}, {"step": "Ir(CH2CHCH)(CO)3* → Ir(CO)3* + CH2CHCH*", "rev-vdW-DF2": [-0.39, 0.14, 11.3, 11.6, 11.7], "r²SCAN+rVV10": [-0.52, 0.13, 11.4, 11.6, 11.8], "optB88-vdW": [-0.35, 0.13, 11.3, 11.6, 11.8], "RPBE": [-0.43, 0.12, 11.5, 11.8, 11.9], "bonds_at_the_saddle": "Ir–C 2.59 Å", "log10_prefactor": 12.8}, {"step": "Ir(CO)3* → Ir(CO)2* + CO*", "rev-vdW-DF2": [-0.24, 0.15, 11.9, 12.1, 12.4], "r²SCAN+rVV10": [-0.27, 0.14, 11.9, 12.2, 12.4], "optB88-vdW": [-0.3, 0.1, 12.4, 12.6, 12.7], "RPBE": [-0.46, 0.02, 13.0, 13.1, 13.1], "bonds_at_the_saddle": "Ir–C 2.49 Å", "log10_prefactor": 13.5}, {"step": "Ir(CO)2* → Ir(CO)* + CO*", "note": "Its top is the highest of several saddles.", "rev-vdW-DF2": [-0.19, 0.08, 11.7, 11.9, 11.9], "r²SCAN+rVV10": [-0.24, 0.09, 11.7, 11.8, 11.9], "optB88-vdW": [-0.21, 0.1, 11.6, 11.7, 11.8], "RPBE": [-0.19, 0.19, 10.6, 11.0, 11.2], "bonds_at_the_saddle": "Ir–C 2.16 Å", "log10_prefactor": 12.6}, {"step": "CH2CHCH* → CHCHCH* + H*", "rev-vdW-DF2": [-0.57, 0.08, 12.8, 12.9, 12.9], "r²SCAN+rVV10": [-0.63, 0.07, 13.0, 13.0, 13.0], "optB88-vdW": [-0.56, 0.1, 12.6, 12.7, 12.7], "RPBE": [-0.53, 0.1, 12.6, 12.7, 12.8], "bonds_at_the_saddle": "C–H 1.47 Å", "log10_prefactor": 13.6}, {"step": "Ir(CO)* → Ir* + CO*", "rev-vdW-DF2": [-0.05, 0.49, 7.5, 8.4, 9.0], "r²SCAN+rVV10": [-0.08, 0.48, 7.6, 8.4, 9.0], "optB88-vdW": [-0.08, 0.49, 7.5, 8.3, 9.0], "RPBE": [0.03, 0.63, 6.0, 7.1, 7.9], "bonds_at_the_saddle": "Ir–C 2.40 Å", "log10_prefactor": 12.6}, {"step": "CO* → CO(g)", "times": "3", "rev-vdW-DF2": [2.24, 2.24, -7.5, -3.5, -0.7], "r²SCAN+rVV10": [2.48, 2.48, -10.0, -5.6, -2.5], "optB88-vdW": [2.2, 2.2, -7.1, -3.2, -0.4], "RPBE": [1.87, 1.87, -3.6, -0.3, 2.0], "log10_prefactor": 16.2}, {"step": "2 H* → H2*, with no saddle by assumption", "note": "Many starts of H2* fell apart as they relaxed on the learned potential PET-MAD, so the simulation lets it split and rejoin with no saddle, beside any path that has one. DFT didn't test that.", "reaction_energy_eV": {"rev-vdW-DF2": 1.24, "r²SCAN+rVV10": 1.51, "optB88-vdW": 1.13, "RPBE": 1.04}}, {"step": "H2* → H2(g)", "rev-vdW-DF2": [0.05, 0.05, 11.7, 11.6, 11.6], "r²SCAN+rVV10": [0.07, 0.07, 11.5, 11.5, 11.4], "optB88-vdW": [0.06, 0.06, 11.5, 11.5, 11.5], "RPBE": [-0.03, 0.0, 12.6, 12.3, 12.2], "log10_prefactor": 12.1}, {"step": "Ir* → Ir(s)", "reaction_energy_eV": {"rev-vdW-DF2": -0.85, "r²SCAN+rVV10": -0.91, "optB88-vdW": -0.74, "RPBE": -0.7}}]}, {"dose": "N2H4", "sum": "3/4 N2H4(g) + CHCHCH* → 3/2 C2H4(g) + 3/4 N2(g)", "steps": [{"step": "N2H4(g) → N2H4*", "times": "3/4", "rev-vdW-DF2": [-1.96, 0.0, 5.2, 5.1, 5.1], "r²SCAN+rVV10": [-2.23, 0.0, 5.2, 5.1, 5.1], "optB88-vdW": [-1.9, 0.0, 5.2, 5.1, 5.1], "RPBE": [-1.03, 0.0, 5.2, 5.1, 5.1]}, {"step": "CHCHCH* → C2H2* + CH*", "rev-vdW-DF2": [-0.63, 0.96, 3.3, 5.0, 6.2], "r²SCAN+rVV10": [-0.71, 0.93, 3.6, 5.2, 6.4], "optB88-vdW": [-0.52, 1.0, 2.8, 4.6, 5.9], "RPBE": [-0.61, 0.99, 3.0, 4.8, 6.0], "bonds_at_the_saddle": "C–C 2.02 Å", "log10_prefactor": 13.4}, {"step": "N2H4* → NH2NH* + H*", "times": "3/4", "rev-vdW-DF2": [-0.38, 0.66, 8.0, 8.9, 9.5], "r²SCAN+rVV10": [-0.48, 0.71, 7.4, 8.4, 9.2], "optB88-vdW": [-0.36, 0.69, 7.7, 8.7, 9.3], "RPBE": [-0.25, 0.7, 7.6, 8.6, 9.3], "bonds_at_the_saddle": "N–H 1.49 Å", "log10_prefactor": 14.7}, {"step": "NH2NH* → NH2N* + H*", "times": "3/4", "rev-vdW-DF2": [-0.11, 1.11, 4.7, 6.4, 7.7], "r²SCAN+rVV10": [-0.12, 1.22, 3.5, 5.4, 6.8], "optB88-vdW": [-0.09, 1.14, 4.4, 6.2, 7.4], "RPBE": [-0.23, 0.99, 6.0, 7.5, 8.6], "bonds_at_the_saddle": "N–H 1.38 Å", "log10_prefactor": 16.2}, {"step": "NH2N* → NHN* + H*", "times": "3/4", "rev-vdW-DF2": [-0.63, 0.82, 5.5, 6.7, 7.5], "r²SCAN+rVV10": [-0.75, 0.87, 5.0, 6.3, 7.2], "optB88-vdW": [-0.57, 0.84, 5.3, 6.5, 7.4], "RPBE": [-0.4, 0.9, 4.7, 6.0, 7.0], "bonds_at_the_saddle": "N–H 1.43 Å", "log10_prefactor": 13.9}, {"step": "NHN* → N2* + H*", "times": "3/4", "rev-vdW-DF2": [-0.4, 0.96, 4.7, 6.2, 7.3], "r²SCAN+rVV10": [-0.46, 0.98, 4.5, 6.0, 7.2], "optB88-vdW": [-0.48, 0.99, 4.4, 6.0, 7.1], "RPBE": [-0.79, 0.98, 4.4, 6.0, 7.1], "bonds_at_the_saddle": "N–H 1.41 Å", "log10_prefactor": 14.7}, {"step": "N2* → N2(g)", "times": "3/4", "rev-vdW-DF2": [0.7, 0.7, 8.5, 9.6, 10.4], "r²SCAN+rVV10": [0.82, 0.82, 7.2, 8.5, 9.5], "optB88-vdW": [0.68, 0.68, 8.6, 9.7, 10.5], "RPBE": [0.28, 0.28, 12.9, 13.1, 13.1], "log10_prefactor": 15.7}, {"step": "2 CH* → C2H2*", "times": "1/2", "rev-vdW-DF2": [0.46, 1.75, -5.5, -2.3, 0.0], "r²SCAN+rVV10": [0.61, 1.89, -7.0, -3.5, -1.0], "optB88-vdW": [0.34, 1.61, -4.1, -1.1, 1.0], "RPBE": [0.44, 1.73, -5.3, -2.1, 0.2], "bonds_at_the_saddle": "C–C 2.02 Å", "log10_prefactor": 13.1}, {"step": "C2H2* + H* → CH2CH*", "times": "3/2", "rev-vdW-DF2": [0.76, 1.03, 2.0, 4.0, 5.3], "r²SCAN+rVV10": [0.83, 1.05, 1.8, 3.8, 5.2], "optB88-vdW": [0.77, 1.04, 2.0, 3.9, 5.3], "RPBE": [0.74, 1.0, 2.4, 4.3, 5.6], "bonds_at_the_saddle": "C–H 1.44 Å", "log10_prefactor": 13.1}, {"step": "CH2CH* + H* → C2H4*", "times": "3/2", "rev-vdW-DF2": [0.41, 0.69, 5.0, 6.4, 7.4], "r²SCAN+rVV10": [0.57, 0.75, 4.4, 5.9, 6.9], "optB88-vdW": [0.24, 0.69, 5.1, 6.5, 7.4], "RPBE": [0.2, 0.67, 5.2, 6.6, 7.5], "bonds_at_the_saddle": "C–H 1.47 Å", "log10_prefactor": 12.5}, {"step": "C2H4* → C2H4(g)", "times": "3/2", "rev-vdW-DF2": [1.68, 1.68, -0.7, 2.3, 4.4], "r²SCAN+rVV10": [1.92, 1.92, -3.2, 0.2, 2.6], "optB88-vdW": [1.63, 1.63, -0.1, 2.8, 4.8], "RPBE": [0.92, 0.92, 7.4, 9.0, 10.1], "log10_prefactor": 17.1}]}]}, "competing_reactions": {"fastest_steps_of_each_reactant_and_ligand": {"Ir(CH2CHCH2)(CO)3*": [{"step": "Ir(CH2CHCH2)(CO)3* → Ir(CH2CHCH2)(CO)* + 2 CO*, with no saddle by assumption", "note": "Many starts of Ir(CH2CHCH2)(CO)3* fell apart as they relaxed on the learned potential PET-MAD, so the simulation lets it split and rejoin with no saddle, beside any path that has one. DFT didn't test that.", "reaction_energy_eV": {"rev-vdW-DF2": -0.91, "r²SCAN+rVV10": -1.05, "optB88-vdW": -0.92, "RPBE": -1.1}}, {"step": "Ir(CH2CHCH2)(CO)3* → Ir(CH2CHCH2)(CO)2* + CO*", "rev-vdW-DF2": [-0.4, 0.08, 12.3, 12.4, 12.5], "r²SCAN+rVV10": [-0.45, 0.06, 12.5, 12.6, 12.7], "optB88-vdW": [-0.43, 0.07, 12.4, 12.5, 12.6], "RPBE": [-0.59, 0.04, 12.7, 12.7, 12.8], "bonds_at_the_saddle": "Ir–C 2.50 Å", "log10_prefactor": 13.1}, {"step": "Ir(CH2CHCH2)(CO)3* → Ir(CH2CHCH)(CO)3* + H*", "values": "as above"}, {"step": "Ir(CH2CHCH2)(CO)3* → Ir(CH2CHCH2)(CO)3(g)", "rev-vdW-DF2": [5.11, 5.11, -34.2, -24.8, -18.2], "r²SCAN+rVV10": [5.78, 5.78, -41.3, -30.7, -23.2], "optB88-vdW": [5.0, 5.0, -33.0, -23.8, -17.4], "RPBE": [2.99, 2.99, -11.7, -6.2, -2.4], "log10_prefactor": 20.1}], "N2H4*": [{"step": "N2H4* → 2 NH2*", "rev-vdW-DF2": [-2.11, 0.26, 11.2, 11.6, 11.8], "r²SCAN+rVV10": [-2.27, 0.35, 10.2, 10.8, 11.2], "optB88-vdW": [-2.13, 0.22, 11.6, 11.9, 12.2], "RPBE": [-2.05, 0.23, 11.5, 11.9, 12.1], "bonds_at_the_saddle": "N–N 1.86 Å", "log10_prefactor": 13.9}, {"step": "N2H4* → NH2NH* + H*", "values": "as above"}, {"step": "N2H4* → N2H4(g)", "rev-vdW-DF2": [1.96, 1.96, -2.6, 0.9, 3.3], "r²SCAN+rVV10": [2.23, 2.23, -5.4, -1.4, 1.3], "optB88-vdW": [1.9, 1.9, -2.0, 1.4, 3.7], "RPBE": [1.03, 1.03, 7.3, 9.0, 10.2], "log10_prefactor": 18.1}], "CH2CHCH2*": [{"step": "CH2CHCH2* → CH2CHCH* + H*", "rev-vdW-DF2": [-0.36, 0.31, 10.9, 11.3, 11.6], "r²SCAN+rVV10": [-0.56, 0.23, 11.8, 12.0, 12.2], "optB88-vdW": [-0.23, 0.39, 10.0, 10.6, 11.0], "RPBE": [-0.2, 0.38, 10.1, 10.7, 11.0], "bonds_at_the_saddle": "C–H 1.51 Å", "log10_prefactor": 14.0}], "CO*": [{"step": "CO* → CO(g)", "values": "as above"}, {"step": "CO* → C* + O*", "rev-vdW-DF2": [0.7, 2.12, -10.3, -6.5, -3.8], "r²SCAN+rVV10": [0.64, 2.19, -11.0, -7.1, -4.3], "optB88-vdW": [0.81, 2.15, -10.7, -6.8, -4.0], "RPBE": [1.04, 2.48, -14.2, -9.7, -6.5], "bonds_at_the_saddle": "C–O 2.00 Å", "log10_prefactor": 12.1}]}, "the_precursor_alone": {"about": "One dose and purge of the precursor on the clean face at 400 °C, in rev-vdW-DF2's simulation.", "gases_given_off_less_taken_up_per_nm2": {"CO(g)": 230, "C2H2(g)": 110, "H2(g)": 80, "Ir(CH2CHCH2)(CO)3(g)": -76}, "left_on_each_nm2": {"C*": 3.4, "CHC*": 1.9, "C2*": 1.5}, "doubt": "For its gases to leave at 400 °C, the model's crowding has to weaken their binding: C2H2's by at least 1.2 eV. On a real face they may stay, or react in another way.", "one_of_its_routes": "Ir(CH2CHCH2)(CO)3(g) → Ir(s) + 3/2 C2H2(g) + 3 CO(g) + H2(g)", "steps": [{"step": "Ir(CH2CHCH2)(CO)3(g) → Ir(CH2CHCH2)(CO)3*", "values": "as above"}, {"step": "Ir(CH2CHCH2)(CO)3* → Ir(CH2CHCH)(CO)3* + H*", "values": "as above"}, {"step": "Ir(CH2CHCH)(CO)3* → Ir(CO)3* + CH2CHCH*", "values": "as above"}, {"step": "Ir(CO)3* → Ir(CO)2* + CO*", "values": "as above"}, {"step": "Ir(CO)2* → Ir(CO)* + CO*", "values": "as above"}, {"step": "CH2CHCH* → CHCHCH* + H*", "values": "as above"}, {"step": "CHCHCH* → C2H2* + CH*", "values": "as above"}, {"step": "Ir(CO)* → Ir* + CO*", "values": "as above"}, {"step": "CO* → CO(g)", "times": "3", "values": "as above"}, {"step": "CH* → C* + H*", "times": "1/2", "rev-vdW-DF2": [0.09, 1.03, 3.5, 5.2, 6.5], "r²SCAN+rVV10": [0.01, 1.06, 3.3, 5.0, 6.3], "optB88-vdW": [0.13, 1.09, 2.9, 4.8, 6.1], "RPBE": [0.14, 1.08, 3.0, 4.8, 6.1], "bonds_at_the_saddle": "C–H 1.46 Å", "log10_prefactor": 14.3}, {"step": "CH* + C* → CHC*", "times": "1/2", "rev-vdW-DF2": [0.58, 1.93, -7.6, -4.0, -1.4], "r²SCAN+rVV10": [0.71, 2.06, -8.9, -5.1, -2.4], "optB88-vdW": [0.47, 1.88, -7.0, -3.5, -1.0], "RPBE": [0.56, 1.91, -7.3, -3.8, -1.3], "bonds_at_the_saddle": "C–C 1.95 Å", "log10_prefactor": 13.0}, {"step": "CHC* + H* → C2H2*", "times": "1/2", "rev-vdW-DF2": [-0.21, 0.73, 5.1, 6.5, 7.4], "r²SCAN+rVV10": [-0.11, 0.81, 4.2, 5.8, 6.8], "optB88-vdW": [-0.27, 0.73, 5.1, 6.5, 7.4], "RPBE": [-0.26, 0.72, 5.2, 6.6, 7.5], "bonds_at_the_saddle": "C–H 1.47 Å", "log10_prefactor": 12.9}, {"step": "C2H2* → C2H2(g)", "times": "3/2", "rev-vdW-DF2": [3.71, 3.71, -21.8, -15.0, -10.3], "r²SCAN+rVV10": [4.03, 4.03, -25.2, -17.8, -12.7], "optB88-vdW": [3.55, 3.55, -20.1, -13.6, -9.0], "RPBE": [2.96, 2.96, -13.8, -8.4, -4.6], "log10_prefactor": 17.6}, {"step": "2 H* → H2*, with no saddle by assumption", "values": "as above"}, {"step": "H2* → H2(g)", "values": "as above"}, {"step": "Ir* → Ir(s)", "values": "as above"}]}, "by_thermodynamics": {"about": "Each reactant's most favourable overall reaction by itself or with the film, whatever its rate, among the calculated solids and this network's gases, by rev-vdW-DF2's free energy at 300 °C.", "Ir(CH2CHCH2)(CO)3": {"reaction": "Ir(CH2CHCH2)(CO)3(g) → Ir(s) + 13/4 C(s) + 3/2 CO2(g) + 5/4 CH4(g)", "electronic energy, and free energy at 200, 300 and 400 °C with each gas at 1 bar, in eV": {"rev-vdW-DF2": [-3.53, -4.22, -4.36, -4.49], "r²SCAN+rVV10": [-3.64, -4.33, -4.47, -4.6], "optB88-vdW": [-3.45, -4.14, -4.28, -4.41], "RPBE": [-2.73, -3.43, -3.56, -3.69]}, "agreement": "The functionals agree on the sign at 300 °C, where they differ by up to 0.91 eV, or 22% of its mean size."}, "N2H4": {"reaction": "N2H4(g) → 2 H2(g) + N2(g)", "electronic energy, and free energy at 200, 300 and 400 °C with each gas at 1 bar, in eV": {"rev-vdW-DF2": [-0.21, -1.88, -2.13, -2.38], "r²SCAN+rVV10": [-0.06, -1.73, -1.98, -2.23], "optB88-vdW": [-0.34, -2.0, -2.25, -2.51], "RPBE": [-0.4, -2.07, -2.32, -2.57]}, "agreement": "The functionals agree on the sign at 300 °C, where they differ by up to 0.34 eV, or 16% of its mean size."}}, "decomposition_in_the_gas": {"method": "Single points in Gaussian bases in our DFT code, on PBE0-D3(BJ) structures, for the single steps that a search with the learned potential OrbMol-v2 found likeliest. Saddles have transition-state theory's rates, and bonds that break without one a ceiling, from rejoining at every collision. The rates are for 10 Pa of the vapour in 100 Pa of N2, and are forward ones alone, so less is lost where the products rejoin. Surfaces, chains and routes of several steps aren't counted, and can be far faster. Against 5 measured rates of silanes' and aluminium alkyls' eliminations at high pressure, the rates were off by a mean factor of 18.1 in ωB97M-V, 19.8 in PBE0-D3(BJ) and 86.0 in r²SCAN-D4. As free-energy barriers, in ωB97M-V, 8 differences between them of over 0.2 eV (0.68 on average) were 29% off, and 100% had the right sign. So ωB97M-V missed our pass mark (tenfold, with differences under 50% off and 85% right in sign). No transition metal's rate was checked, nor the slowing at low pressure. These rates aren't in the simulation.", "Ir(CH2CHCH2)(CO)3": {"fastest_at_400_°C": "Ir(CH2CHCH2)(CO)3 → Ir(CH2CHCH2)(CO)2 + CO", "log10 of a ceiling on the calculated channels' forward rate per second at 200, 300 and 400 °C": {"ωB97M-V": [6.3, 6.6, 6.7], "PBE0-D3(BJ)": [5.6, 6.2, 6.6], "r²SCAN-D4": [5.3, 6.1, 6.5], "ωB97M(2)": [5.9, 6.4, 6.7], "CCSD(T)": [6.3, 6.7, 6.7]}}, "N2H4": {"fastest_at_400_°C": "N2H4 → 2 NH2", "doubts": ["The total lacks N2H4 → NHNH + H2, which has no rate but may be faster."], "log10 of a ceiling on the calculated channels' forward rate per second at 200, 300 and 400 °C": {"ωB97M-V": [-16.7, -11.6, -8.0], "PBE0-D3(BJ)": [-16.1, -11.1, -7.6], "r²SCAN-D4": [-13.5, -9.0, -5.9], "ωB97M(2)": [-16.8, -11.7, -8.1], "CCSD(T)": [-15.6, -10.7, -7.3]}}}}, "simulated_growth": {"about": "Simulated every 25 °C. Growth is the metal's atoms a nm² in the last cycle, and counts from 0.15. It's unlimited, as in chemical vapour deposition, if it's over 30 or if a dose of the precursor by itself still deposits over a quarter as much after 200 to 1,900 s of it, on the shared steps, which lack any traps or routes that this cycle's add. That deposit may then still be changing, by tenfold or more. What one reactant deposits otherwise is named at about that share, and etching is a net loss of the metal. Such rates assume an endless supply of gas. Self-limited growth needn't be saturated, since the cycle may clear the residues that stop a reactant by itself. A window is where growth is self-limited, the metal's share of the deposit is within 9 at.% of the film's, the precursor doesn't go on depositing with its residues, and no foreign solid is named. One is named only if it's favoured at the end of every dose (in unlimited growth, of the precursor's), among the elements and the incomplete set of compounds, nearly all binary, that were calculated. The face also has to hold over one atom a nm² of each of its foreign elements, even if only in whole ligands, so a solid may be favoured within a window too. Of several, the one that gains most for each of its atoms is named, though another may be more stable. All four functionals put every checked deposition from a halide, a carbonyl or RuO4 too far uphill, by about half of its enthalpy's mean size, so a lack of growth, or etching, may be false even where they agree.", "doubt": "As the precursor lands, a ligand already lets go of much of its hold on the metal, so its binding includes that, and its first barriers aren't those of the whole molecule. Whether a search finds such a form is partly chance, and can make similar precursors' binding differ by over 2 eV. The precursor's carbon has no sink in the model's main runs, so any that stays shuts the face, and limits the growth by assumption. A lack of deposition by the precursor alone, or a window's upper end, is therefore no sign that it's stable. In the other limit, if its carbon can also become graphite with no barrier, which may be too easy, the precursor alone first goes on depositing at 175 °C in rev-vdW-DF2. Only bare C atoms and chains become graphite, so any other fragments can jam the face, and delay that by over 100 K. ", "rev-vdW-DF2": {"outcomes": {"50 to 75 °C": "self-limited growth, with solid C favoured", "100 to 150 °C": "no growth of Ir, with solid C favoured", "175 to 250 °C": "self-limited growth, with solid C favoured", "275 to 650 °C": "unlimited growth, with solid C favoured"}, "°C": [100, 150, 200, 250, 300, 350, 400], "Ir in a cycle": [0, 0.086, 0.31, 1.2, 3.4, 19, 75], "Ir from the precursor alone, with no sink for its carbon": [0, 0, 0.014, 0.17, 2.3, 17, 73], "Ir from the precursor alone, if its residues can form solids, and its carbon graphite, with no barrier": [0, 0.14, 5.9, 38, 440, 3800, 25000], "C left in broken ligands by its first dose": [15, 15, 13, 12, 12, 12, 10]}, "r²SCAN+rVV10": {"outcomes": {"50 to 75 °C": "no growth of Ir, with solid C favoured", "100 °C": "self-limited growth, with solid C favoured", "125 to 150 °C": "no growth of Ir, with solid C favoured", "175 to 275 °C": "self-limited growth, with solid C favoured", "300 to 650 °C": "unlimited growth, with solid C favoured"}, "°C": [100, 150, 200, 250, 300, 350, 400], "Ir in a cycle": [1.1, 0.15, 0.28, 0.43, 2.4, 8.8, 47], "Ir from the precursor alone, with no sink for its carbon": [0, 0, 0.008, 0.048, 0.66, 6.9, 44], "Ir from the precursor alone, if its residues can form solids, and its carbon graphite, with no barrier": [0, 0.038, 4.1, 18, 200, 1800, 11000], "C left in broken ligands by its first dose": [9.3, 15, 14, 13, 13, 12, 12], "at_75_°C_where_the_cycles_give_no_growth": {"left_on_each_nm2": {"H*": 14, "NHNH*": 8.0, "CO*": 6.9, "CHCHCH*": 2.2}, "most_limiting_step": "None was confirmed. Making CO* → CO(g) ten times faster both ways raises the growth a few cycles later from 0.099 to 0.34, the most of 9 tried that pile up no residue, but that gain fades. Over the last 20 of 200 more cycles the mean growth is 0.00028 with that haste, and 0.099 without. No other step was followed so long."}}, "optB88-vdW": {"outcomes": {"50 °C": "self-limited growth, with solid C favoured", "75 to 175 °C": "no growth of Ir, with solid C favoured", "200 to 650 °C": "unlimited growth, with solid C favoured"}, "°C": [100, 150, 200, 250, 300, 350, 400], "Ir in a cycle": [0, 0.067, 0.39, 4.3, 21, 66, 180], "Ir from the precursor alone, with no sink for its carbon": [0, 0, 0.23, 3.1, 20, 63, 180], "Ir from the precursor alone, if its residues can form solids, and its carbon graphite, with no barrier": [0, 0.051, 5.2, 20, 230, 2200, 14000], "earlier_cycles_that_did_grow_where_the_last_doesn't,_if_ten_or_more": {"175 °C": 14}, "C left in broken ligands by its first dose": [15, 15, 14, 12, 12, 11, 9.3]}, "RPBE": {"outcomes": {"50 to 275 °C": "no growth of Ir, with solid C favoured", "300 °C": "self-limited growth, with solid C favoured", "325 to 650 °C": "self-limited growth"}, "°C": [100, 150, 200, 250, 300, 350, 400], "Ir in a cycle": [0, 0.0079, 0.036, 0.018, 0.67, 3.8, 3.5], "Ir from the precursor alone, with no sink for its carbon": [0, 0, 0.0063, 0.0071, 0, 0, 0], "Ir from the precursor alone, if its residues can form solids, and its carbon graphite, with no barrier": [0.029, 0.2, 6.5, 57, 630, 5000, 28000], "C left in broken ligands by its first dose": [11, 11, 9.8, 9.8, 8.2, 6.9, 7.0], "at_275_°C_where_the_cycles_give_no_growth": {"left_on_each_nm2": {"C*": 6.6}, "most_limiting_step": "C* + N* → CN*, in the dose and purge of N2H4. Its barrier on the bare face is 1.53 eV. Made ten times faster both ways, it raises the growth a few cycles later from 0.1 to 1.2, the most of 38 tried that pile up no residue. Over the last 20 of 200 more cycles the mean growth is 1.2 with that haste, and 0.1 without."}}, "rev-vdW-DF2, if every adsorbate crowds every other": {"50 to 225 °C": "no growth of Ir, with solid C favoured", "250 to 650 °C": "unlimited growth, with solid C favoured"}}, "one_simulated_cycle": {"about": "Cycle 30 of rev-vdW-DF2's simulation at 200 °C, on each nm². Only the largest amounts are given.", "doses": [{"dose": "Ir(CH2CHCH2)(CO)3", "gases_given_off_less_taken_up": {"CO(g)": 0.94, "H2(g)": 0.38, "Ir(CH2CHCH2)(CO)3(g)": -0.31, "C2H2(g)": 0.098}, "left_after_its_purge": {"CHC*": 5.5, "C*": 1.0, "C2H2*": 0.45, "H*": 0.16, "CHCHCH*": 0.095}}, {"dose": "N2H4", "gases_given_off_less_taken_up": {"H2(g)": 50000, "N2H4(g)": -25000, "N2(g)": 25000, "NH3(g)": 4.5, "C2H4(g)": 0.27, "CH4(g)": 0.21, "NHNH(g)": 0.0051}, "left_after_its_purge": {"CHC*": 5.6, "C*": 0.86, "C2H2*": 0.24, "H*": 0.17}}]}, "simulated_window_up_to_400_°C": {"rev-vdW-DF2": "none", "r²SCAN+rVV10": "none", "optB88-vdW": "none", "RPBE": "325 to 400 °C", "agreement": "The functionals disagree on whether there is one.", "rev-vdW-DF2, if every adsorbate crowds every other": "none", "rev-vdW-DF2, if the steps whose tops weren't found have no barrier": "none", "what the precursor's own deposition leaves of each window if its carbon can also become graphite with no barrier": {"RPBE": "none"}, "self-limited growth, without the window's other conditions": {"rev-vdW-DF2": "50 to 75 and 175 to 250 °C", "r²SCAN+rVV10": "100 and 175 to 275 °C", "optB88-vdW": "50 °C", "RPBE": "300 to 400 °C"}}}